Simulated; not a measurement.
{"formula": "BaAu2SnSeS3", "space_group": "P1", "property": "piezoelectric response", "method": {"name": "r²SCAN+rVV10, from the Berry phases and stresses of strained cells, the Born charges and the vibrations at Γ, at 0 K, with the response to a field in r²SCAN", "program": "dft", "known_error": "In our tests of r²SCAN on three crystals like wurtzite, d₃₃ was 2 to 20% from the measured one, and a soft crystal's coefficients, or those whose electrons' and atoms' parts largely cancel, can be much further off."}, "notes": ["The coefficients are the independent ones of one domain, in Voigt's notation, with x along a and y in the plane of a and b. e is for a held strain, and d for a free crystal. Both change sign in the inverted crystal.", "The values leave out spin–orbit coupling."], "caution": "The crystal's structure or ground state is in some doubt; see the notes after the results.", "structure": {"cell": {"a": 6.552, "b": 6.53, "c": 6.57, "alpha": 119.42, "beta": 102.71, "gamma": 105.9}, "sites": [["Ba", "1a", 0, 0, 0], ["Au", "1a", 0.3228, 0.504, 0.8239], ["Au", "1a", 0.6934, 0.4989, 0.1655], ["Sn", "1a", 0.5023, 0.0072, 0.497], ["Se", "1a", 0.5038, 0.6004, 0.4594], ["S", "1a", 0.1531, 0.0456, 0.5383], ["S", "1a", 0.496, 0.9617, 0.1053], ["S", "1a", 0.8568, 0.3851, 0.8709]], "relaxed_in": "r²SCAN+rVV10", "starting_structure": "a calculated one from the Open Quantum Materials Database"}, "values": {"largest_longitudinal_e_C_per_m2": 0.13, "largest_longitudinal_d_pC_per_N": 8.0, "largest_shear_d_pC_per_N": 14.0, "size_of_hydrostatic_d_pC_per_N": 1.2, "largest_longitudinal_g_mV_m_per_N": 71.1, "largest_thickness_coupling_k2_percent": 0.4, "largest_shear_thickness_coupling_k2_percent": 1.6, "largest_clamped_film_e31f_C_per_m2": 0.28, "largest_harvesting_figure_GPa": 0.66, "e_C_per_m2": {"e11": 0.12, "e12": 0.06, "e13": -0.12, "e14": 0.01, "e15": 0.02, "e16": -0.02, "e21": 0.06, "e22": 0.04, "e23": -0.13, "e24": 0.06, "e25": 0.05, "e26": 0.0, "e31": 0.0, "e32": 0.0, "e33": -0.01, "e34": 0.02, "e35": -0.01, "e36": 0.03}, "d_pC_per_N": {"d11": 5.8, "d12": 1.4, "d13": -6.0, "d14": 2.4, "d15": 2.3, "d16": 1.6, "d21": 4.8, "d22": 0.7, "d23": -5.3, "d24": 6.0, "d25": 4.1, "d26": 2.8, "d31": 0.4, "d32": 0.7, "d33": -1.2, "d34": 1.3, "d35": -0.6, "d36": 4.7}}, "ground_state": {"method": "r²SCAN+rVV10", "program": "dft", "energy_above_hull_meV_per_atom": 32, "magnetic_order": "none"}, "notes_on_the_results": {"notes": ["Elastic constants, with the atoms free and no field: C₁₁ = 49.8, C₁₂ = 25.5, C₁₃ = 29.6, C₂₂ = 46.4, C₂₃ = 28.2, C₃₃ = 56.0, C₄₄ = 15.4, C₅₅ = 17.4 and C₆₆ = 8.7 GPa, among others.", "The longitudinal e is largest in size along (x, y, z) = (0.98, 0.16, 0.10), at +0.13 C/m². Of that, +0.18 comes from the electrons with the atoms held, and −0.05 from the atoms' shifts.", "A plate's most nearly longitudinal thickness vibration has a coupling k² of up to 0.4%, with the plate's normal along (x, y, z) = (0.95, 0.23, 0.21). Along it, the static permittivity with the cell held is 11.9, and the stiffness against stretching is 43 GPa. A shear thickness vibration's k² is up to 1.6%, with the normal along (x, y, z) = (0.58, 0.38, 0.72). Its motion is along (x, y, z) = (−0.49, −0.61, 0.62), with an e of 0.11 C/m² in size and a stiffness at zero field of 8.0 GPa. The static permittivity along that normal is 11.0.", "In a film that its substrate holds in the plane, the transverse coefficient e₃₁,f, which is the charge on its faces for a stretch in the plane, is up to 0.28 C/m² in size, with the film's normal along (x, y, z) = (0.69, 0.69, 0.25). With that normal, e₃₁,f is −0.27 C/m² for a stretch along (x, y, z) = (−0.16, −0.19, 0.97), against +0.03 for one across that. Of the −0.27, −0.15 comes from the electrons with the atoms held, and −0.12 from the atoms' shifts, to which the vibration at 39 cm⁻¹ (57% Ba and 26% Au, by kinetic energy) gives −0.14. The harvesting figure e₃₁,f²/ε is up to 0.66 GPa, with the normal along (x, y, z) = (0.76, 0.60, 0.27), where the film's relative permittivity is 12.8.", "In size, the largest longitudinal d is 8.0 pC/N, along (x, y, z) = (0.85, 0.48, 0.20). The largest voltage coefficient g of a plate with electrodes on its faces, which is d over the free crystal's permittivity, both along its normal, is 71.1 mV m/N, along (x, y, z) = (0.88, 0.42, 0.24). The largest shear coefficient of any cut is 14.0 pC/N in size, with the field along (x, y, z) = (−0.70, −0.62, 0.36), and the shear in a plane that contains the field. The hydrostatic coefficient, which is the polarisation that an equal pressure on all sides gives, is 1.2 pC/N in size.", "The remaining notes are on the crystal's structure and ground state.", "At its size, the gap in r²SCAN+rVV10 is typically 20 to 40% too narrow, by our tests, and can be under half the real one."]}, "run_times": {"this_property": ["r²SCAN+rVV10 finite-difference Γ-point phonons with their ground state (8 atoms, 5×5×5 k-mesh): 3.0 min on 16 vCPUs (AMD EPYC).", "r²SCAN DFPT permittivity and Born charges with their ground state (8 atoms, 5×5×5 k-mesh, further k-points of its own for the field's response): 49 s on 16 vCPUs (AMD EPYC).", "r²SCAN+rVV10 single point with Berry-phase polarisation, 13 runs (8 atoms, 5×5×5 k-mesh): 7 to 16 s each on 16 vCPUs (AMD EPYC), summing to 2.4 min.", "Together these used 1.7 vCPU-hours."]}}